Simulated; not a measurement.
{"series": "The residual resistivity of carbides with Ru on sites of the other element, about 3 for each 100 of all the crystal's sites", "what_changes": "the host", "about": "These values are gathered from the members' own records, and the series may have further members that aren't given here. A pair of members is compared in the methods that have both. The methods disagree on it if two put it in opposite orders, each by more than any stated margin, and it's otherwise too close to tell if one is within that margin. Signs are counted likewise. A percentage is null where the mean size is within the margin. Agreement between methods doesn't show that they're right.", "quantities": [{"quantity": "the residual resistivity, in µΩ·cm", "methods_and_checks": ["The Kubo–Greenwood formula on plane-wave DFT in VASP, with our own extrapolation from an added scattering rate η to none, in three random supercells of about 200 sites, with their atoms at rest after relaxations by a learned potential and then PBEsol. The cells' scatter leaves a value unsure by several per cent or more, in all the methods alike, so close members' order is unsure. We didn't calculate whether a crystal would hold so much disorder. We compared about 680 of our results with about 3 defects for each 100 sites, in PBEsol, with the dilute limit by another method and program, which they needn't match exactly. In hosts with ample carriers, about 530 defects with no spin gave a median of 0.99 times that limit, with four fifths between 0.78 and 1.22 times, and all between 0.3 and 2.5. Another 70 weak scatterers, whose limit is under 5 µΩ·cm, gave 0.8 to 2.3 times, and 34 that were run with spin 0.2 to 1.9. In semimetals and other hosts with few carriers, 46 gave 0.1 to 3.3 times. That leaves out the cases that we call unresolved and ten whose guests lay in another place, and no larger amount was compared. The functionals share these errors, so their spread is no bound on them. This method narrowly passed its lab check on crystals. r²SCAN (or PBEsol, for three with moments) was off by a factor of 1.32 on average, where our limit for passing is 1.35, against the measured residual resistivities of 21 crystals with 2 to 26% of vacancies or solutes. It gave 0.6 to 1.3 times the measured value, but 3.5 times for one nitride whose perfect crystal is unstable. It put in the right order all ten pairs that differ only in amount, and whose measured values differ by over 20%. None had interstitials or exchanged atoms, and none was of NiAl, TiN, Ru, Mo, Rh or Ir."], "members": [{"member": "TaC (rock salt), with 2.9 for each 100 of all its sites, which is 6% of its Ta sites", "r²SCAN": 48.4, "PBEsol": 48.7, "LDA": 48.6}, {"member": "WC (WC type), with 2.9 for each 100 of all its sites, which is 6% of its W sites", "note": "In r²SCAN, PBEsol and LDA the cells differ so much that the value is over 15% unsure. In r²SCAN, PBEsol and LDA a higher range of η moves the value by over 20%. In r²SCAN, PBEsol and LDA the cells have so few levels near the Fermi level that the extrapolation is doubtful.", "r²SCAN": 118.0, "PBEsol": 109.0, "LDA": 101.0}], "agreement": {"margin": 2.0, "all methods": {"on_each_member's_sign": {"agree": 2, "disagree": 0}, "on_each_pair's_order": {"agree": 1, "disagree": 0}}, "PBEsol against r²SCAN": {"on_each_member's_sign": {"agree": 2, "disagree": 0}, "on_each_pair's_order": {"agree": 1, "disagree": 0}, "mean_difference": -4.35, "mean_absolute_difference_as_percent_of_the_mean_size": 5.6, "mean_absolute_difference_in_changes_between_members_as_percent_of_their_mean_size": 13.4}, "LDA against r²SCAN": {"on_each_member's_sign": {"agree": 2, "disagree": 0}, "on_each_pair's_order": {"agree": 1, "disagree": 0}, "mean_difference": -8.4, "mean_absolute_difference_as_percent_of_the_mean_size": 10.3, "mean_absolute_difference_in_changes_between_members_as_percent_of_their_mean_size": 24.7}}}]}